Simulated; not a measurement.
{"material": "amorphous Si₇₆Al₂₄ oxide", "family": "silicate glasses and oxynitrides", "design": {"base": "Si", "second": "Al", "second_percent": 24, "third": null, "third_percent": 0, "fourth": null, "fourth_percent": 0, "nitrogen": 0}, "nominal_atomic_percent": {"Al": 8.33, "O": 65.28, "Si": 26.39}, "method": "One cell of this glass, which learned potentials quenched from the melt and DFT then relaxed. One cell's values scatter about the glass's. Springs kept the hot anions from pairing. So fast a quench leaves more disorder than a real glass has, and the composition may really crystallise or unmix. VASP then calculated the cells in r²SCAN+rVV10 at one k-point, without spin. A learned potential proposes how the ions follow a strain or a field, and directions in which it slides are pinned. That can leave one cell's modulus a fifth too high. The moduli are Voigt's averages, an upper bound. Neighbours are counted within 1.32 times the cation's usual distance to its three nearest anions, and their means are over the cations. The mean bond length averages each kind of bond's median. The formation energy is from the elements' crystals and molecules, with no correction. The electrons' responses are plain r²SCAN's. The spectrum is of independent electrons on a finer mesh, with the empty bands raised by HSE06's shift. Tauc's line is fitted where α is 30,000 to 200,000 per cm, and no gap is given where it ends well below the cells' lowest transitions. The index is at 633 nm, from ε∞ in a finite field, with that spectrum's dispersion.", "check_against_measurements": {"summary": "Against measurements on dense films and bulk glasses of oxides and oxynitrides, this method's mean error, and its root-mean-square error in a change, were: density 1% low and 5% (45 cases); Young's modulus 18% low and 21% (29 cases); index 1% high and 3% (34 cases); dielectric constant κ 3% low and 37% (76 cases); Tauc gap 13% low and 23% (31 cases, and 1 with no value). Over amorphous materials of all sorts, they were 1% high and 2% for 50 bond lengths, and 1% high and 13% for 53 coordination numbers. No formation energy or thermal conductivity was compared.", "properties": {"density": {"bar": "met", "least_change_taken_as_resolved": "12%"}, "Young's modulus": {"bar": "missed, with an error in a change of 21% (23% among films), against a bar of 11% and 64% for predicting no change", "least_change_taken_as_resolved": "26%"}, "refractive index": {"bar": "missed, with an error in a change of 4.1% among films, against a bar of 3.5% and 19% for predicting no change", "least_change_taken_as_resolved": "7%"}, "dielectric constant κ": {"bar": "missed, with an error in a change of 37% (45% among films), against a bar of 15% and 90% for predicting no change", "least_change_taken_as_resolved": "45%"}, "Tauc gap": {"bar": "missed, with an error in a change of 23%, against a bar of 9% and 39% for predicting no change", "least_change_taken_as_resolved": "26%"}, "mean bond length": {"bar": "missed, with an error in a change of 2.7% among films, against a bar of 2% and 22% for predicting no change", "least_change_taken_as_resolved": "4%"}, "mean coordination number": {"bar": "missed, with an error in a change of 13% (15% among films), against a bar of 10% and 69% for predicting no change", "least_change_taken_as_resolved": "17%"}}}, "atoms_in_the_cell": {"Al": 8, "O": 64, "Si": 26}, "density_g_per_cm3": 2.181, "youngs_modulus_gpa": 69.052, "mean_coordination": 4.0, "mean_bond_length_angstrom": 1.645, "formation_energy_ev_per_atom": -2.972, "static_dielectric_constant": 4.099, "refractive_index": 1.463, "tauc_gap_ev": 6.534, "bulk_modulus_gpa": 40.057, "shear_modulus_gpa": 28.471, "electronic_dielectric_constant": 2.117, "hse06_gap_between_levels_at_gamma_ev": 5.6, "failures": [], "structure_from_the_learned_potential": {"cubic_cell_side_angstrom": 11.476, "positions_angstrom": {"Al": [[10.397, 9.975, 0.73], [8.124, 0.774, 6.03], [5.062, 8.665, 4.53], [10.467, 6.173, 8.861], [5.631, 2.969, 6.3], [10.907, 7.746, 6.709], [4.636, 10.44, 7.419], [5.289, 1.656, 0.616]], "O": [[7.586, 0.06, 7.504], [8.629, 9.319, 8.696], [3.996, 0.502, 0.786], [7.219, 5.937, 6.151], [1.78, 6.079, 11.294], [5.111, 7.536, 5.84], [8.829, 6.121, 8.294], [4.109, 6.657, 10.39], [3.967, 8.193, 3.299], [3.604, 3.874, 3.969], [2.781, 1.775, 2.733], [9.222, 2.499, 8.657], [10.753, 5.215, 10.201], [11.395, 9.361, 1.997], [10.958, 9.35, 6.14], [3.249, 9.547, 7.839], [2.893, 2.098, 9.408], [9.237, 9.813, 4.162], [9.741, 0.319, 5.718], [4.952, 4.837, 5.853], [7.105, 11.414, 4.713], [6.816, 0.937, 0.839], [7.478, 2.432, 6.362], [4.64, 2.975, 7.685], [4.322, 9.495, 10.215], [8.687, 0.699, 10.495], [1.859, 6.633, 2.321], [5.443, 6.278, 8.114], [11.014, 10.431, 8.963], [6.828, 10.315, 10.763], [2.067, 8.114, 9.694], [2.849, 6.356, 4.694], [9.682, 6.855, 5.875], [6.384, 7.768, 10.121], [5.205, 1.641, 5.273], [8.795, 10.589, 1.112], [1.5, 8.6, 3.963], [0.207, 5.975, 7.395], [1.159, 3.425, 10.757], [1.999, 10.728, 9.9], [9.168, 4.278, 6.625], [0.94, 3.522, 8.159], [2.65, 4.26, 1.602], [4.906, 2.969, 1.702], [6.999, 3.807, 8.329], [0.421, 1.29, 9.352], [0.215, 10.88, 4.139], [4.684, 0.453, 8.289], [4.891, 10.377, 5.616], [6.066, 5.081, 10.385], [0.107, 4.769, 1.215], [7.686, 9.282, 6.205], [10.765, 7.9, 8.512], [2.41, 5.653, 8.722], [2.325, 4.528, 6.302], [7.761, 3.159, 10.749], [10.088, 8.808, 10.894], [10.197, 2.852, 11.23], [4.662, 11.438, 3.269], [5.368, 2.415, 10.144], [6.074, 9.604, 8.284], [6.605, 9.004, 3.819], [2.252, 10.665, 2.455], [11.387, 11.232, 11.474]], "Si": [[3.506, 3.207, 2.463], [9.036, 2.246, 10.3], [5.539, 6.449, 9.723], [10.111, 9.167, 9.359], [5.399, 0.191, 4.656], [1.473, 4.939, 7.614], [0.954, 9.885, 3.074], [2.557, 6.615, 10.022], [6.524, 3.644, 9.891], [5.898, 9.308, 9.982], [2.556, 7.461, 3.517], [1.359, 2.575, 9.413], [11.236, 4.098, 11.243], [7.61, 9.96, 7.674], [7.793, 11.352, 0.152], [3.368, 4.917, 5.146], [0.469, 11.281, 9.999], [2.881, 9.491, 9.407], [8.339, 3.269, 7.56], [4.354, 1.906, 8.827], [7.725, 9.751, 4.631], [5.695, 6.246, 6.53], [8.741, 5.876, 6.702], [10.458, 10.474, 5.09], [1.604, 5.434, 1.284], [3.367, 0.324, 2.253]]}}, "structure_relaxed_by_dft": {"cubic_cell_side_angstrom": 11.446, "positions_angstrom": {"Al": [[10.362, 9.934, 0.744], [8.1, 0.787, 6.007], [5.054, 8.654, 4.519], [10.425, 6.159, 8.839], [5.624, 2.978, 6.265], [10.903, 7.718, 6.686], [4.62, 10.402, 7.389], [5.271, 1.652, 0.585]], "O": [[7.533, 0.069, 7.47], [8.601, 9.31, 8.68], [3.984, 0.491, 0.756], [7.198, 5.914, 6.118], [1.766, 6.067, 11.271], [5.099, 7.538, 5.836], [8.79, 6.114, 8.266], [4.093, 6.637, 10.358], [3.954, 8.188, 3.292], [3.612, 3.857, 3.956], [2.775, 1.76, 2.714], [9.21, 2.484, 8.632], [10.707, 5.189, 10.17], [11.365, 9.315, 2.005], [10.952, 9.331, 6.133], [3.228, 9.514, 7.807], [2.887, 2.111, 9.374], [9.231, 9.789, 4.151], [9.719, 0.324, 5.72], [4.937, 4.831, 5.843], [7.093, 11.382, 4.693], [6.796, 0.938, 0.841], [7.464, 2.441, 6.335], [4.649, 2.973, 7.662], [4.303, 9.464, 10.186], [8.672, 0.675, 10.466], [1.845, 6.626, 2.329], [5.438, 6.259, 8.098], [10.987, 10.406, 8.943], [6.804, 10.292, 10.734], [2.042, 8.095, 9.669], [2.846, 6.342, 4.693], [9.662, 6.854, 5.85], [6.379, 7.742, 10.111], [5.196, 1.648, 5.245], [8.764, 10.548, 1.131], [1.492, 8.584, 3.985], [0.204, 5.973, 7.368], [1.162, 3.427, 10.736], [1.998, 10.713, 9.879], [9.162, 4.275, 6.609], [0.911, 3.514, 8.138], [2.621, 4.248, 1.609], [4.885, 2.96, 1.671], [6.992, 3.804, 8.312], [0.41, 1.294, 9.347], [0.224, 10.871, 4.128], [4.668, 0.439, 8.265], [4.886, 10.348, 5.59], [6.05, 5.057, 10.375], [0.085, 4.767, 1.224], [7.667, 9.253, 6.187], [10.73, 7.879, 8.488], [2.395, 5.629, 8.701], [2.32, 4.503, 6.285], [7.754, 3.139, 10.722], [10.059, 8.781, 10.871], [10.178, 2.825, 11.215], [4.664, 11.401, 3.239], [5.361, 2.394, 10.119], [6.049, 9.565, 8.26], [6.596, 8.97, 3.799], [2.25, 10.622, 2.439], [11.348, 11.192, 0.013]], "Si": [[3.496, 3.198, 2.45], [9.026, 2.222, 10.271], [5.529, 6.426, 9.707], [10.082, 9.143, 9.335], [5.39, 0.197, 4.632], [1.459, 4.923, 7.586], [0.953, 9.859, 3.074], [2.54, 6.598, 9.995], [6.515, 3.627, 9.87], [5.88, 9.276, 9.959], [2.548, 7.451, 3.523], [1.353, 2.576, 9.388], [11.2, 4.085, 11.224], [7.58, 9.937, 7.653], [7.77, 11.315, 0.161], [3.362, 4.898, 5.132], [0.465, 11.253, 9.985], [2.863, 9.468, 9.379], [8.329, 3.266, 7.538], [4.346, 1.898, 8.794], [7.715, 9.718, 4.611], [5.681, 6.238, 6.512], [8.718, 5.869, 6.669], [10.443, 10.456, 5.09], [1.584, 5.43, 1.293], [3.364, 0.31, 2.228]]}}, "run_times": ["melt and quench on the learned potential PET-MAD-S 1.6, 6 runs (98 atoms): 2,923 to 3,448 s each on 4 vCPUs (Intel Xeon).", "r²SCAN+rVV10 relaxation in VASP, 6 runs (98 atoms): 267 to 419 s each on 16 vCPUs (AMD EPYC, Intel Xeon).", "r²SCAN response to a field in VASP, 4 runs (98 atoms): 733 to 1,367 s each on 16 vCPUs (AMD EPYC, Intel Xeon).", "r²SCAN+rVV10 force constants in VASP, 4 runs (98 atoms): 367 to 685 s each on 16 vCPUs (AMD EPYC, Intel Xeon).", "r²SCAN+rVV10 elastic constants in VASP, 6 runs (98 atoms): 720 to 1,055 s each on 16 vCPUs (AMD EPYC, Intel Xeon).", "HSE06 levels in VASP, 4 runs (98 atoms): 103 to 165 s each on 16 vCPUs (AMD EPYC, Intel Xeon).", "r²SCAN optical spectrum in VASP, 4 runs (98 atoms): 388 to 696 s each on 16 vCPUs (AMD EPYC, Intel Xeon).", "r²SCAN response to a field in VASP (again, by damped steps, as the Born charges had missed their sum rule), 3 runs (98 atoms): 892 to 2,773 s each on 16 vCPUs (AMD EPYC, Intel Xeon)."]}